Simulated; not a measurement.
{"formula": "NbFeSb", "space_group": "F-43m", "property": "sound speeds, the Debye temperature, and rough estimates of the thermal conductivity", "method": {"name": "Christoffel's equation for sound, starting from the crystal as relaxed in vdW-DF3-opt2", "program": "VASP 6.6.1", "run_in": "vdW-DF3-opt2", "by_quantity": ["Debye temperature, longitudinal speed of sound, transverse speed of sound: vdW-DF3-opt2, from the elastic constants"], "in_general": "The elastic constants, from strained cells in the ground state's own method, give the speeds and the Debye temperature. Cahill's model gives the conductivity of a glass, and Slack's formula a rough one for the crystal, with no scattering calculated and the anharmonicity guessed from Poisson's ratio. In our test on 51 measured crystals, with r²SCAN's elastic constants, Slack's was typically off by a factor of 2.6, either way. The ground state's own program gives the stresses. Our own scripts fit the elastic constants to them, and apply the published formulas."}, "values": {"longitudinal_sound_speed_of_a_polycrystal_in_km/s": 5.73, "shear_sound_speed_of_a_polycrystal_in_km/s": 3.08, "Debye_mean_of_the_sound_speeds_in_km/s": 3.42, "highest_sound_speed_in_any_direction_in_km/s": 6.12, "lowest_sound_speed_in_any_direction_in_km/s": 2.78, "acoustic_impedance_of_a_polycrystal_in_MRayl": 49.5, "Debye_temperature_from_the_elastic_constants_in_K": 394, "least_lattice_thermal_conductivity_at_300_K_by_Cahill's_model_in_W/(m_K)": 0.88, "lattice_thermal_conductivity_at_300_K_by_Slack's_formula_in_W/(m_K)": 23.3}, "structure": {"cell": {"a": 5.922}, "sites": [["Nb", "4a", 0, 0, 0], ["Fe", "4c", 0.25, 0.25, 0.25], ["Sb", "4b", 0.5, 0.5, 0.5]], "relaxed_in": "vdW-DF3-opt2", "starting_structure": "a calculated one from the Materials Project"}, "notes_on_the_results": {"notes": ["Sound, from the elastic constants by VASP's vdW-DF3-opt2: in a polycrystal 5.73 km/s lengthwise and 3.08 in shear, from a bulk modulus of 174 GPa, a shear modulus of 82.3 GPa and a density of 8.65 g/cm³. Its acoustic impedance is 49.5 MRayl.", "The three waves' speeds in km/s are 6.12, 2.78 and 2.78 along a. Over all directions they range from 2.78 to 6.12.", "Debye temperature: 394 K, from a mean speed of 3.42 km/s, which is over the single crystal's directions and weights the slowest waves most.", "Cahill's model gives 0.88 W/(m K) at 300 K for the conductivity that its lattice would have as a glass, which is roughly the least that it could have.", "Slack's formula gives 23 W/(m K) at 300 K, for 3 atoms in the primitive cell and a Grüneisen parameter of 1.75, which is only guessed from Poisson's ratio, 0.30. No scattering of phonons was calculated."]}, "run_times": {"this_calculation": ["The learned potential PET-OMat, finite-difference Hessian to precondition DFT's relaxation, 2 runs (3 atoms): 10 s each on 4 vCPUs (AMD EPYC).", "VASP, vdW-DF3-opt2 relaxation in a fixed cell for the elastic constants, 2 runs (3 atoms, 1,024 k-points, 3 steps): 2.5 to 2.7 min each on 16 vCPUs.", "Together these used 85 vCPU-minutes."]}}